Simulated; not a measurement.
{"material": "Si₀.₂₁₈₇₅Ge₀.₇₈₁₂₅/Si₀.₅₃₁₂₅Ge₀.₄₆₈₇₅ on Si(001)", "family": "junctions of silicon, germanium and tin", "design": {"substrate": "Si", "face": "001", "first": "Si0.21875Ge0.78125", "second": "Si0.53125Ge0.46875"}, "junction": "Si₀.₂₁₈₇₅Ge₀.₇₈₁₂₅/Si₀.₅₃₁₂₅Ge₀.₄₆₈₇₅ on Si(001)", "substrate": "Si", "face": "001", "method": "VASP. Each layer is strained to the substrate's lattice and relaxed in r²SCAN+rVV10. Its band edges are HSE06's, plus the shift that spin–orbit coupling gives the valence edge in r²SCAN. A superlattice of the two, relaxed in r²SCAN, lines them up. An alloy's conduction edge is the centre of its lowest unfolded valley. Its valence edge comes from the centre of its cell's three top levels, split again by the standard three-band formula, with its parents' calculated splitting under this strain and the cell's own strength of spin–orbit coupling.", "check_against_measurements": {"summary": "Against 19 measured junctions on (001), the barrier for holes missed by 0.10 eV on average, which passed narrowly. Most were measured by only one laboratory each, 17 have pure silicon as one side, and only three differ in tin, by up to 10%. The four barriers for electrons all join silicon to alloys with at most 35% germanium, so those in germanium-rich or tin alloys are unchecked, as are junctions of germanium with its tin alloys, the (110) face and the gaps.", "properties": {"barrier for holes": {"bar": "met", "least_change_taken_as_resolved": "0.2 eV"}, "barrier for electrons": {"bar": "missed, with only four measured junctions against the six needed, though those were 0.05 eV off on average", "least_change_taken_as_resolved": "0.2 eV"}}}, "limits": "The atoms are at rest and the interfaces abrupt. Each layer is taken as coherent and uniform, whether or not it could be grown so. This method's gaps are mostly too small, by up to about 0.3 eV in cubic III–V compounds, 0.5 in cubic II–VI ones and 0.9 in ZnO, so it can close a narrow gap that is really open. Against the centre of the top levels in cells of 256 atoms, in r²SCAN without spin–orbit coupling, an alloy's valence edge was mostly within 0.04 eV, but up to 0.12 too low in alloys of very unlike anions, whose highest, partly localised level lay up to 0.18 above it. The small cell also mixes the valleys, so the conduction edge can lie 0.3 eV above the cell's lowest level, and is then uncertain by about 0.1.", "definition": "A barrier is the step in energy that a carrier meets in passing from the first layer into the second, as the mean of the superlattice's two interfaces. For electrons it is the second layer's conduction edge less the first's, and for holes the first layer's valence edge less the second's.", "barriers_eV": {"HSE06": {"electrons": -0.123, "holes": 0.308}, "HSE06 with spin–orbit coupling": {"electrons": -0.123, "holes": 0.333}}, "alignment_as_calculated": "of type II, with electrons in the second layer and holes in the first, whose edges lie 0.47 eV apart, though its smaller barrier is near enough to zero for the method's error to change the type", "first_layer": {"material": "Si0.21875Ge0.78125", "cell": "one special quasirandom structure of 32 atoms", "unstrained_a_by_Vegards_law_A": 5.602, "mean_strain_in_plane_percent": -3.03, "strain_along_growth_axis_percent": 2.09, "mean_tensile_stress_in_plane_GPa": -5.0, "mean_bond_lengths_A": {"Ge–Ge": 2.412, "Si–Ge": 2.372, "Si–Si": 2.34}, "band_gap_eV": {"HSE06": 0.671, "HSE06 with spin–orbit coupling": 0.59}, "HSE06_valleys_above_conduction_edge_eV": {"Δ": [0.0, 0.0, 0.47], "X": [0.17, 0.16, 0.57], "L": [0.35, 0.33, 0.34, 0.32], "Γ": [1.16]}, "splitting_of_top_two_valence_bands_from_its_parents_under_this_strain_eV": 0.13, "small_cells_own_highest_level_above_the_valence_edge_eV": 0.003, "structure_before_relaxing": {"cell_A": [[7.682, 0.0, 0.0], [0.0, 7.682, 0.0], [0.0, 0.0, 11.533]], "symbols": ["Ge", "Si", "Ge", "Si", "Ge", "Si", "Ge", "Si", "Ge", "Ge", "Si", "Ge", "Ge", "Ge", "Ge", "Ge", "Si", "Si", "Ge", "Ge", "Ge", "Ge", "Ge", "Ge", "Ge", "Ge", "Ge", "Ge", "Ge", "Ge", "Ge", "Ge"], "positions_A": [[0.0, 0.0, 0.721], [1.92, 0.0, 2.162], [1.92, 1.92, 3.604], [0.0, 1.92, 5.046], [0.0, 0.0, 6.487], [1.92, 0.0, 7.929], [1.92, 1.92, 9.371], [0.0, 1.92, 10.812], [0.0, 3.841, 0.721], [1.92, 3.841, 2.162], [1.92, 5.762, 3.604], [0.0, 5.762, 5.046], [0.0, 3.841, 6.487], [1.92, 3.841, 7.929], [1.92, 5.762, 9.371], [0.0, 5.762, 10.812], [3.841, 0.0, 0.721], [5.762, 0.0, 2.162], [5.762, 1.92, 3.604], [3.841, 1.92, 5.046], [3.841, 0.0, 6.487], [5.762, 0.0, 7.929], [5.762, 1.92, 9.371], [3.841, 1.92, 10.812], [3.841, 3.841, 0.721], [5.762, 3.841, 2.162], [5.762, 5.762, 3.604], [3.841, 5.762, 5.046], [3.841, 3.841, 6.487], [5.762, 3.841, 7.929], [5.762, 5.762, 9.371], [3.841, 5.762, 10.812]]}, "structure_after_relaxing": {"cell_A": [[7.682, 0.0, 0.0], [0.0, 7.682, 0.0], [0.0, 0.0, 11.438]], "symbols": ["Ge", "Si", "Ge", "Si", "Ge", "Si", "Ge", "Si", "Ge", "Ge", "Si", "Ge", "Ge", "Ge", "Ge", "Ge", "Si", "Si", "Ge", "Ge", "Ge", "Ge", "Ge", "Ge", "Ge", "Ge", "Ge", "Ge", "Ge", "Ge", "Ge", "Ge"], "positions_A": [[0.005, 0.022, 0.743], [1.936, -0.017, 2.145], [1.898, 1.888, 3.571], [0.004, 1.904, 4.993], [0.029, 0.023, 6.429], [1.912, 0.008, 7.863], [1.898, 1.886, 9.303], [0.01, 1.905, 10.734], [0.011, 3.815, 0.692], [1.913, 3.858, 2.17], [1.919, 5.792, 3.542], [0.029, 5.779, 4.969], [0.003, 3.82, 6.392], [1.915, 3.835, 7.868], [1.921, 5.797, 9.277], [0.005, 5.773, 10.73], [3.836, 0.002, 0.77], [5.745, 0.009, 2.122], [5.786, 1.884, 3.574], [3.839, 1.909, 4.998], [3.811, -0.0, 6.456], [5.769, 0.004, 7.859], [5.784, 1.913, 9.33], [3.831, 1.882, 10.757], [3.832, 3.84, 0.72], [5.77, 3.832, 2.144], [5.762, 5.797, 3.544], [3.811, 5.775, 4.974], [3.838, 3.843, 6.422], [5.766, 3.836, 7.864], [5.761, 5.769, 9.301], [3.836, 5.801, 10.754]]}}, "second_layer": {"material": "Si0.53125Ge0.46875", "cell": "one special quasirandom structure of 32 atoms", "unstrained_a_by_Vegards_law_A": 5.534, "mean_strain_in_plane_percent": -1.84, "strain_along_growth_axis_percent": 1.13, "mean_tensile_stress_in_plane_GPa": -3.0, "mean_bond_lengths_A": {"Ge–Ge": 2.418, "Si–Ge": 2.378, "Si–Si": 2.341}, "band_gap_eV": {"HSE06": 0.856, "HSE06 with spin–orbit coupling": 0.799}, "HSE06_valleys_above_conduction_edge_eV": {"Δ": [0.0, 0.0, 0.25], "X": [0.15, 0.15, 0.34], "L": [0.63, 0.66, 0.66, 0.65], "Γ": [1.91]}, "splitting_of_top_two_valence_bands_from_its_parents_under_this_strain_eV": 0.087, "small_cells_own_highest_level_above_the_valence_edge_eV": 0.004, "structure_before_relaxing": {"cell_A": [[7.682, 0.0, 0.0], [0.0, 7.682, 0.0], [0.0, 0.0, 11.263]], "symbols": ["Ge", "Si", "Si", "Ge", "Ge", "Si", "Ge", "Si", "Ge", "Si", "Si", "Si", "Si", "Si", "Ge", "Ge", "Si", "Ge", "Si", "Si", "Si", "Ge", "Ge", "Ge", "Si", "Ge", "Si", "Ge", "Si", "Ge", "Ge", "Si"], "positions_A": [[0.0, 0.0, 0.704], [1.92, 0.0, 2.112], [1.92, 1.92, 3.52], [0.0, 1.92, 4.928], [0.0, 0.0, 6.336], [1.92, 0.0, 7.743], [1.92, 1.92, 9.151], [0.0, 1.92, 10.559], [0.0, 3.841, 0.704], [1.92, 3.841, 2.112], [1.92, 5.762, 3.52], [0.0, 5.762, 4.928], [0.0, 3.841, 6.336], [1.92, 3.841, 7.743], [1.92, 5.762, 9.151], [0.0, 5.762, 10.559], [3.841, 0.0, 0.704], [5.762, 0.0, 2.112], [5.762, 1.92, 3.52], [3.841, 1.92, 4.928], [3.841, 0.0, 6.336], [5.762, 0.0, 7.743], [5.762, 1.92, 9.151], [3.841, 1.92, 10.559], [3.841, 3.841, 0.704], [5.762, 3.841, 2.112], [5.762, 5.762, 3.52], [3.841, 5.762, 4.928], [3.841, 3.841, 6.336], [5.762, 3.841, 7.743], [5.762, 5.762, 9.151], [3.841, 5.762, 10.559]]}, "structure_after_relaxing": {"cell_A": [[7.682, 0.0, 0.0], [0.0, 7.682, 0.0], [0.0, 0.0, 11.193]], "symbols": ["Ge", "Si", "Si", "Ge", "Ge", "Si", "Ge", "Si", "Ge", "Si", "Si", "Si", "Si", "Si", "Ge", "Ge", "Si", "Ge", "Si", "Si", "Si", "Ge", "Ge", "Ge", "Si", "Ge", "Si", "Ge", "Si", "Ge", "Ge", "Si"], "positions_A": [[0.03, 0.03, 0.72], [1.945, -0.001, 2.129], [1.959, 1.923, 3.477], [0.014, 1.946, 4.864], [0.03, -0.029, 6.275], [1.949, 0.001, 7.67], [1.904, 1.925, 9.06], [0.017, 1.921, 10.491], [0.03, 3.811, 0.72], [1.949, 3.841, 2.124], [1.906, 5.757, 3.478], [0.016, 5.737, 4.865], [0.03, 3.868, 6.274], [1.926, 3.841, 7.649], [1.963, 5.758, 9.059], [0.015, 5.761, 10.49], [3.811, -0.028, 0.722], [5.735, -0.001, 2.13], [5.723, 1.924, 3.528], [3.826, 1.921, 4.897], [3.812, 0.028, 6.275], [5.731, 0.001, 7.671], [5.779, 1.926, 9.118], [3.824, 1.924, 10.543], [3.811, 3.869, 0.721], [5.731, 3.841, 2.124], [5.779, 5.757, 3.529], [3.828, 5.761, 4.898], [3.813, 3.814, 6.275], [5.758, 3.841, 7.647], [5.717, 5.757, 9.118], [3.822, 5.758, 10.54]]}}, "superlattice_before_relaxing": {"cell_A": [[7.682, 0.0, 0.0], [0.0, 7.682, 0.0], [0.0, 0.0, 33.947]], "symbols": ["Ge", "Si", "Ge", "Si", "Ge", "Si", "Ge", "Si", "Ge", "Ge", "Si", "Ge", "Ge", "Ge", "Ge", "Ge", "Si", "Si", "Ge", "Ge", "Ge", "Ge", "Ge", "Ge", "Ge", "Ge", "Ge", "Ge", "Ge", "Ge", "Ge", "Ge", "Ge", "Si", "Ge", "Si", "Ge", "Ge", "Si", "Ge", "Si", "Si", "Ge", "Ge", "Ge", "Ge", "Ge", "Ge", "Ge", "Si", "Si", "Ge", "Ge", "Si", "Ge", "Si", "Ge", "Si", "Si", "Si", "Si", "Si", "Ge", "Ge", "Si", "Ge", "Si", "Si", "Si", "Ge", "Ge", "Ge", "Si", "Ge", "Si", "Ge", "Si", "Ge", "Ge", "Si", "Ge", "Si", "Si", "Ge", "Ge", "Si", "Si", "Si", "Si", "Ge", "Si", "Si", "Si", "Ge", "Si", "Ge"], "positions_A": [[0.005, 0.022, 0.743], [1.936, 7.665, 2.145], [1.898, 1.888, 3.571], [0.004, 1.904, 4.993], [0.029, 0.023, 6.429], [1.912, 0.008, 7.863], [1.898, 1.886, 9.303], [0.01, 1.905, 10.734], [0.011, 3.815, 0.692], [1.913, 3.858, 2.17], [1.919, 5.792, 3.542], [0.029, 5.779, 4.969], [0.003, 3.82, 6.392], [1.915, 3.835, 7.868], [1.921, 5.797, 9.277], [0.005, 5.773, 10.73], [3.836, 0.002, 0.77], [5.745, 0.009, 2.122], [5.786, 1.884, 3.574], [3.839, 1.909, 4.998], [3.811, 7.682, 6.456], [5.769, 0.004, 7.859], [5.784, 1.913, 9.33], [3.831, 1.882, 10.757], [3.832, 3.84, 0.72], [5.77, 3.832, 2.144], [5.762, 5.797, 3.544], [3.811, 5.775, 4.974], [3.838, 3.843, 6.422], [5.766, 3.836, 7.864], [5.761, 5.769, 9.301], [3.836, 5.801, 10.754], [0.005, 0.022, 12.181], [1.936, 7.665, 13.584], [1.898, 1.888, 15.009], [0.004, 1.904, 16.432], [0.011, 3.815, 12.13], [1.913, 3.858, 13.608], [1.919, 5.792, 14.98], [0.029, 5.779, 16.408], [3.836, 0.002, 12.208], [5.745, 0.009, 13.56], [5.786, 1.884, 15.013], [3.839, 1.909, 16.437], [3.832, 3.84, 12.159], [5.77, 3.832, 13.583], [5.762, 5.797, 14.983], [3.811, 5.775, 16.413], [0.03, 0.03, 17.878], [1.945, 7.681, 19.287], [1.959, 1.923, 20.634], [0.014, 1.946, 22.022], [0.03, 7.653, 23.433], [1.949, 0.001, 24.828], [1.904, 1.925, 26.218], [0.017, 1.921, 27.649], [0.03, 3.811, 17.878], [1.949, 3.841, 19.282], [1.906, 5.757, 20.635], [0.016, 5.737, 22.023], [0.03, 3.868, 23.431], [1.926, 3.841, 24.806], [1.963, 5.758, 26.217], [0.015, 5.761, 27.648], [3.811, 7.654, 17.879], [5.735, 7.681, 19.288], [5.723, 1.924, 20.686], [3.826, 1.921, 22.054], [3.812, 0.028, 23.432], [5.731, 0.001, 24.829], [5.779, 1.926, 26.276], [3.824, 1.924, 27.7], [3.811, 3.869, 17.879], [5.731, 3.841, 19.282], [5.779, 5.757, 20.686], [3.828, 5.761, 22.056], [3.813, 3.814, 23.432], [5.758, 3.841, 24.805], [5.717, 5.757, 26.275], [3.822, 5.758, 27.698], [0.03, 0.03, 29.071], [1.945, 7.681, 30.479], [1.959, 1.923, 31.827], [0.014, 1.946, 33.215], [0.03, 3.811, 29.071], [1.949, 3.841, 30.474], [1.906, 5.757, 31.828], [0.016, 5.737, 33.216], [3.811, 7.654, 29.072], [5.735, 7.681, 30.481], [5.723, 1.924, 31.878], [3.826, 1.921, 33.247], [3.811, 3.869, 29.072], [5.731, 3.841, 30.475], [5.779, 5.757, 31.879], [3.828, 5.761, 33.249]]}, "superlattice_after_relaxing": {"cell_A": [[7.682, 0.0, 0.0], [0.0, 7.682, 0.0], [0.0, 0.0, 33.947]], "symbols": ["Ge", "Si", "Ge", "Si", "Ge", "Si", "Ge", "Si", "Ge", "Ge", "Si", "Ge", "Ge", "Ge", "Ge", "Ge", "Si", "Si", "Ge", "Ge", "Ge", "Ge", "Ge", "Ge", "Ge", "Ge", "Ge", "Ge", "Ge", "Ge", "Ge", "Ge", "Ge", "Si", "Ge", "Si", "Ge", "Ge", "Si", "Ge", "Si", "Si", "Ge", "Ge", "Ge", "Ge", "Ge", "Ge", "Ge", "Si", "Si", "Ge", "Ge", "Si", "Ge", "Si", "Ge", "Si", "Si", "Si", "Si", "Si", "Ge", "Ge", "Si", "Ge", "Si", "Si", "Si", "Ge", "Ge", "Ge", "Si", "Ge", "Si", "Ge", "Si", "Ge", "Ge", "Si", "Ge", "Si", "Si", "Ge", "Ge", "Si", "Si", "Si", "Si", "Ge", "Si", "Si", "Si", "Ge", "Si", "Ge"], "positions_A": [[0.01, -0.028, 0.724], [1.938, 7.662, 2.133], [1.89, 1.889, 3.555], [0.004, 1.904, 4.988], [0.03, 0.022, 6.423], [1.91, 0.01, 7.864], [1.894, 1.885, 9.311], [0.009, 1.904, 10.748], [0.009, 3.871, 0.677], [1.914, 3.864, 2.155], [1.929, 5.793, 3.536], [0.029, 5.78, 4.955], [0.003, 3.822, 6.386], [1.914, 3.834, 7.87], [1.919, 5.799, 9.282], [0.005, 5.773, 10.745], [3.831, 0.025, 0.747], [5.744, 0.006, 2.101], [5.794, 1.882, 3.557], [3.839, 1.909, 4.982], [3.81, 7.688, 6.456], [5.771, 0.005, 7.86], [5.786, 1.912, 9.336], [3.832, 1.881, 10.764], [3.833, 3.815, 0.701], [5.769, 3.837, 2.132], [5.752, 5.801, 3.536], [3.811, 5.777, 4.978], [3.838, 3.839, 6.419], [5.767, 3.836, 7.865], [5.762, 5.769, 9.307], [3.836, 5.802, 10.76], [0.001, 0.024, 12.203], [1.942, 7.665, 13.597], [1.911, 1.883, 15.029], [0.005, 1.904, 16.432], [0.01, 3.813, 12.149], [1.918, 3.856, 13.626], [1.925, 5.794, 14.995], [0.032, 5.777, 16.417], [3.837, 0.001, 12.218], [5.737, 0.009, 13.584], [5.769, 1.887, 15.039], [3.834, 1.909, 16.5], [3.831, 3.84, 12.166], [5.763, 3.831, 13.599], [5.755, 5.793, 15.005], [3.806, 5.773, 16.449], [0.027, 0.027, 17.871], [1.941, 7.683, 19.282], [1.955, 1.928, 20.624], [0.013, 1.948, 22.015], [0.03, 7.651, 23.423], [1.95, 0.001, 24.821], [1.904, 1.927, 26.213], [0.02, 1.926, 27.651], [0.027, 3.813, 17.838], [1.944, 3.838, 19.255], [1.905, 5.752, 20.619], [0.018, 5.733, 22.013], [0.03, 3.868, 23.424], [1.926, 3.841, 24.798], [1.964, 5.755, 26.212], [0.017, 5.757, 27.65], [3.815, 7.667, 17.891], [5.739, 7.677, 19.289], [5.727, 1.928, 20.673], [3.826, 1.924, 22.04], [3.811, 0.029, 23.42], [5.73, 0.0, 24.823], [5.78, 1.928, 26.274], [3.823, 1.928, 27.7], [3.813, 3.855, 17.859], [5.734, 3.844, 19.261], [5.78, 5.752, 20.679], [3.825, 5.758, 22.044], [3.813, 3.813, 23.423], [5.758, 3.841, 24.798], [5.718, 5.754, 26.274], [3.821, 5.752, 27.698], [0.034, 0.031, 29.066], [1.95, 7.68, 30.474], [1.966, 1.908, 31.84], [0.013, 1.909, 33.21], [0.033, 3.81, 29.088], [1.953, 3.842, 30.501], [1.909, 5.773, 31.843], [0.009, 5.776, 33.216], [3.81, 7.653, 29.064], [5.733, 7.683, 30.466], [5.718, 1.907, 31.886], [3.828, 1.884, 33.267], [3.809, 3.869, 29.085], [5.729, 3.839, 30.494], [5.778, 5.774, 31.878], [3.837, 5.8, 33.258]]}, "run_times": ["r²SCAN+rVV10 relaxation of a strained layer in VASP, 2 runs (32 atoms): 1,197 to 1,744 s each on 16 vCPUs (AMD EPYC).", "r²SCAN and HSE06 levels of a strained layer in VASP, 2 runs (32 atoms): 1,871 to 2,555 s each on 16 vCPUs (AMD EPYC).", "r²SCAN levels of a strained layer, without and with spin–orbit coupling, in VASP, 2 runs (32 atoms): 416 to 605 s each on 16 vCPUs (AMD EPYC).", "r²SCAN relaxation of the superlattice in VASP (96 atoms): 933 s on 60 vCPUs (AMD EPYC)."]}